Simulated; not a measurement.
{"formula": "W2Ni3Ir4", "space_group": "C2/m", "property": "orbital make-up of the electronic states", "method": {"name": "r²SCAN, with Löwdin's projections of the states", "program": "our DFT code", "known_error": "In our tests on 61 crystals, our DFT code and VASP agreed within 0.05 eV on a centre and 1 point on a share nine times in ten, but another choice of orbitals often changes a share by 10 to 60% of itself, and typically moves a centre by 0.1 eV, or by 0.3 for an early metal's d and 0.7 for a metal's p."}, "notes": ["Our DFT code projects the states on free atoms' orbitals, made orthogonal by Löwdin's method, and our own script averages over energy, so counts and shares are approximate.", "A shell's centre is the mean energy of the middle 80% of its filled states, over all its element's atoms, and its marks are the means around their 10% and 90% points. Its count includes its share of the bonds, so a formally empty shell has one too.", "Energies are from the Fermi level, and states are counted down to −12 eV, or −17 for W 5d. A shell may have gaps between its marks, so its centre is a mean and needn't be a level. Weight in a distant band can pull a mark far out, and the centre too.", "Densities of states are of both spins, and are converged to about 5%, except beside narrow peaks and in dips. Those at the Fermi level are averaged over about 0.1 eV, so beside a steep edge they take in its tail.", "The rest of the states lies in shells that aren't named, such as most elements' outer s, or in no orbital, as between the atoms. Most metals' empty p shells aren't projected on, so their neighbours' counts and shares take in part of that weight.", "These states are calculated without spin–orbit coupling, which would split Ir 5d and W 5d."], "values": {"filled_shells": {"W 5d": {"electrons_per_atom": 4.9, "centre_eV": -3.64, "lower_mark_eV": -6.3, "upper_mark_eV": -0.9}, "Ni 3d": {"electrons_per_atom": 8.8, "centre_eV": -1.95, "lower_mark_eV": -4.2, "upper_mark_eV": -0.5}, "Ir 5d": {"electrons_per_atom": 7.9, "centre_eV": -3.73, "lower_mark_eV": -6.1, "upper_mark_eV": -0.9}}, "states_at_the_fermi_level_per_eV_per_atom": 0.92, "mean_states_per_eV_per_atom_in_ranges_from_the_fermi_level": {"−1.5 to 0 eV": 1.31, "−0.3 to 0 eV": 1.11, "0 to 0.3 eV": 0.76, "0 to 1.5 eV": 0.58}, "shares_at_the_fermi_level_percent": {"Ni 3d": 40, "Ir 5d": 38, "W 5d": 13, "the rest": 9}, "states_at_the_fermi_level_per_eV_per_atom_of_its_element": {"W 5d": 0.56, "Ni 3d": 1.11, "Ir 5d": 0.78}}, "structure": {"cell": {"a": 8.399, "b": 3.79, "c": 7.9, "beta": 107.13}, "sites": [["W", "4i", 0.3305, 0, 0.7748], ["Ni", "2a", 0, 0, 0], ["Ni", "4i", 0.3313, 0, 0.4481], ["Ir", "4i", 0.0053, 0, 0.3388], ["Ir", "4i", 0.3385, 0, 0.1128]], "relaxed_in": "r²SCAN", "starting_structure": "a calculated one from the Alexandria database"}, "ground_state": {"method": "r²SCAN", "program": "our DFT code", "energy_above_hull_meV_per_atom": 71, "magnetic_order": "none"}, "notes_on_the_results": {"notes": ["Within 1.5 eV of the Fermi level the density of states, per eV and atom and averaged over about 0.1 eV, is highest (1.75) at −1.25 eV. Within 1.5 eV of the Fermi level it is lowest (0.37) at +1.00 eV."]}, "run_times": {"this_property": ["Our DFT code, r²SCAN single point with density of states (9 atoms, 500 k-points, 3,249-point k-mesh for the density of states): 66 s on 16 vCPUs (Intel Xeon)."]}}